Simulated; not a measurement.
{"material": "amorphous Si₃₇S₆₃", "family": "selector and phase-change alloys", "design": {"base": "S", "second": "Si", "second_percent": 37, "third": null, "third_percent": 0, "fourth": null, "fourth_percent": 0}, "nominal_atomic_percent": {"S": 63.0, "Si": 37.0}, "method": "One cell of this glass, which learned potentials quenched from the melt and DFT then relaxed. One cell's values scatter about the glass's. The melts were cooled under a load, which was chosen to bring six trial glasses near their measured densities. So fast a quench leaves more disorder than a real glass has, and the composition may really crystallise or unmix. VASP then calculated the cells in r²SCAN+rVV10 at one k-point, without spin. A cell counts as relaxed if no force is over 0.15 eV/Å. A learned potential proposes how the ions follow a strain or a field, and directions in which it slides are pinned. That can leave one cell's modulus a fifth too high. The moduli are Voigt's averages, an upper bound. Neighbours are counted within 0.4 Å of the sum of their covalent radii but not across four-membered rings, and their means are over the atoms. The mean bond length averages each kind of bond's median. The formation energy is from the elements' crystals and molecules, whose runs had their own cutoff and k-meshes, with no correction. The electrons' responses are plain r²SCAN's. The spectrum is of independent electrons on a finer mesh, with the empty bands raised by HSE06's shift. Tauc's line is fitted where α is 100,000 to 400,000 per cm. The index is at 1550 nm, from that spectrum alone. The index leaves out the defects' absorption, below the Tauc gap or under 0.25 eV in r²SCAN. A nearly gapless cell's index can be a fifth from the others'.", "check_against_measurements": {"summary": "Against measurements on chalcogenide films and glasses, this method's mean error, and its root-mean-square error in a change, were: density 3% low and 4% (32 cases, and 1 with no value); Young's modulus 14% low and 20% (32 cases); index 7% high and 11% (18 cases); dielectric constant κ 4% high and 24% (8 cases, and 2 with no value); Tauc gap 22% low and 29% (27 cases). Over amorphous materials of all sorts, they were 1% high and 2% for 50 bond lengths, and 1% high and 13% for 53 coordination numbers. Between like materials the Tauc gap did no better than predicting no change. There were too few cases to judge dielectric constant κ. No formation energy or thermal conductivity was compared.", "properties": {"density": {"bar": "met", "least_change_taken_as_resolved": "10%"}, "Young's modulus": {"bar": "missed, with an error in a change of 20%, against a bar of 13% and 44% for predicting no change", "least_change_taken_as_resolved": "22%"}, "refractive index": {"bar": "missed, with an error in a change of 11%, against a bar of 3.5% and 22% for predicting no change", "least_change_taken_as_resolved": "13%"}, "mean bond length": {"bar": "missed, with an error in a change of 2.7% among films, against a bar of 2% and 22% for predicting no change", "least_change_taken_as_resolved": "4%"}, "mean coordination number": {"bar": "missed, with an error in a change of 13% (15% among films), against a bar of 10% and 69% for predicting no change", "least_change_taken_as_resolved": "17%"}}, "failed": {"Tauc gap, between like materials": "an error in a change of 29%, against a bar of 9% and 24% for predicting no change"}}, "atoms_in_the_cell": {"S": 63, "Si": 37}, "density_g_per_cm3": 1.628, "mean_coordination": 2.74, "mean_bond_length_angstrom": 2.158, "formation_energy_ev_per_atom": -0.595, "static_dielectric_constant": 4.49, "refractive_index": 1.822, "tauc_gap_ev": 3.402, "electronic_dielectric_constant": 3.33, "hse06_gap_between_levels_at_gamma_ev": 3.281, "failures": ["It gave no elastic constants. They came out unstable, which this method's noise can cause."], "structure_from_the_learned_potential": {"cubic_cell_side_angstrom": 14.503, "positions_angstrom": {"S": [[5.374, 1.872, 14.06], [9.33, 7.354, 9.257], [6.871, 3.68, 2.204], [7.188, 11.564, 4.678], [5.215, 8.652, 5.382], [8.546, 2.623, 5.909], [5.158, 3.186, 7.39], [11.076, 0.77, 8.766], [10.455, 11.969, 12.567], [10.75, 2.343, 0.175], [3.236, 11.442, 14.057], [10.439, 11.882, 5.75], [13.589, 11.288, 11.198], [8.887, 11.895, 1.567], [9.909, 5.752, 5.099], [3.519, 9.952, 2.674], [1.809, 13.628, 11.84], [8.391, 1.432, 11.984], [1.728, 8.819, 5.6], [0.927, 6.277, 0.865], [6.3, 6.063, 9.106], [9.608, 9.285, 3.448], [8.345, 9.122, 6.652], [6.993, 12.56, 13.017], [12.351, 9.775, 14.498], [11.848, 2.751, 5.883], [8.781, 9.427, 13.784], [14.207, 12.417, 14.362], [0.704, 9.027, 13.217], [14.082, 3.243, 14.254], [12.428, 7.678, 2.739], [13.306, 6.397, 6.002], [5.467, 0.895, 3.076], [4.895, 6.654, 2.463], [8.051, 4.269, 13.512], [14.192, 1.056, 3.034], [8.219, 0.548, 0.984], [3.711, 9.37, 11.169], [12.953, 0.356, 11.766], [14.0, 11.79, 5.373], [11.293, 8.578, 11.644], [3.678, 8.053, 14.121], [11.15, 9.994, 8.568], [5.61, 3.248, 11.029], [12.193, 12.217, 2.712], [6.757, 9.21, 2.089], [6.506, 5.664, 5.77], [13.669, 2.702, 9.022], [2.024, 3.041, 5.396], [11.191, 3.727, 11.807], [8.151, 10.384, 10.528], [0.29, 10.145, 2.384], [6.255, 6.783, 12.266], [2.434, 14.343, 4.184], [3.334, 6.376, 7.446], [14.334, 13.724, 9.049], [2.463, 2.897, 2.176], [3.329, 5.867, 11.177], [13.316, 4.378, 3.039], [12.031, 5.727, 0.034], [2.196, 14.288, 0.85], [5.688, 12.555, 1.683], [10.492, 4.3, 8.38]], "Si": [[5.625, 2.906, 3.797], [11.307, 7.211, 5.911], [11.794, 2.641, 8.015], [13.859, 10.651, 13.227], [3.294, 6.061, 3.759], [1.268, 6.812, 2.926], [8.966, 10.452, 5.117], [9.933, 9.195, 10.141], [12.073, 3.746, 13.759], [13.779, 4.956, 1.019], [10.139, 8.386, 7.59], [1.018, 13.897, 2.656], [3.429, 7.482, 5.616], [1.698, 12.891, 13.841], [6.49, 1.736, 1.402], [12.085, 11.18, 4.592], [13.666, 6.329, 3.876], [10.152, 4.003, 6.286], [9.599, 2.876, 12.968], [6.61, 3.52, 5.812], [3.421, 3.763, 3.89], [11.546, 8.863, 4.254], [5.39, 5.374, 10.909], [1.567, 1.764, 3.759], [14.254, 12.005, 3.244], [14.308, 13.314, 11.143], [7.122, 11.261, 2.574], [10.751, 9.932, 13.165], [8.495, 11.141, 12.507], [1.753, 9.031, 3.435], [6.82, 2.728, 12.711], [7.44, 13.094, 0.579], [4.255, 7.539, 12.155], [2.74, 9.643, 13.063], [5.08, 8.627, 3.24], [5.223, 5.327, 7.443], [13.003, 0.768, 9.672]]}}, "structure_relaxed_by_dft": {"cubic_cell_side_angstrom": 14.611, "positions_angstrom": {"S": [[5.455, 2.08, 14.218], [9.406, 7.395, 9.235], [7.074, 3.758, 2.224], [7.285, 11.619, 4.718], [5.248, 8.723, 5.385], [8.668, 2.761, 5.905], [5.324, 3.312, 7.458], [11.055, 0.741, 8.797], [10.498, 11.929, 12.704], [10.786, 2.357, 0.222], [3.115, 11.619, 14.308], [10.566, 11.864, 5.751], [13.499, 11.186, 11.265], [8.919, 11.985, 1.598], [10.055, 5.854, 5.248], [3.543, 10.029, 2.677], [1.64, 13.433, 11.802], [8.421, 1.557, 12.122], [1.762, 8.873, 5.579], [0.933, 6.283, 0.891], [6.331, 6.255, 9.179], [9.699, 9.332, 3.412], [8.451, 9.143, 6.632], [7.058, 12.592, 13.18], [12.45, 9.624, 14.542], [11.977, 2.837, 6.014], [8.845, 9.441, 14.007], [14.165, 12.375, 14.398], [0.776, 9.088, 13.289], [14.158, 3.197, 14.479], [12.504, 7.704, 2.742], [13.464, 6.582, 6.02], [5.621, 1.023, 3.138], [4.898, 6.719, 2.478], [8.183, 4.403, 13.649], [14.412, 1.11, 3.175], [8.262, 0.552, 0.954], [3.828, 9.615, 11.39], [12.923, 0.166, 11.817], [14.094, 11.912, 5.283], [11.218, 8.509, 11.744], [3.738, 8.204, 14.286], [11.08, 10.159, 8.723], [5.725, 3.472, 11.156], [12.262, 12.223, 2.634], [6.784, 9.315, 2.114], [6.627, 5.803, 5.827], [13.708, 2.56, 9.163], [2.331, 2.843, 5.388], [11.325, 3.727, 11.977], [8.11, 10.327, 10.747], [0.281, 10.179, 2.372], [6.346, 6.98, 12.37], [2.594, 14.294, 3.887], [3.407, 6.439, 7.449], [14.212, 13.634, 9.063], [2.596, 2.92, 2.152], [3.409, 6.102, 11.294], [13.483, 4.431, 3.135], [12.145, 5.711, 0.114], [1.78, 14.577, 0.577], [5.735, 12.7, 1.762], [10.568, 4.297, 8.525]], "Si": [[5.788, 3.051, 3.812], [11.45, 7.355, 5.964], [11.846, 2.618, 8.134], [13.908, 10.591, 13.281], [3.301, 6.104, 3.781], [1.282, 6.875, 2.93], [9.058, 10.473, 5.098], [9.9, 9.203, 10.245], [12.161, 3.731, 13.954], [13.897, 4.947, 1.085], [10.246, 8.52, 7.646], [0.968, 14.022, 2.541], [3.475, 7.534, 5.617], [1.518, 12.948, 13.87], [6.605, 1.829, 1.422], [12.197, 11.224, 4.536], [13.791, 6.423, 3.888], [10.284, 4.086, 6.417], [9.678, 2.95, 13.111], [6.733, 3.661, 5.856], [3.544, 3.802, 3.865], [11.644, 8.937, 4.234], [5.459, 5.59, 11.013], [1.793, 1.674, 3.702], [14.333, 12.092, 3.144], [14.218, 13.207, 11.151], [7.157, 11.362, 2.616], [10.795, 9.89, 13.287], [8.533, 11.125, 12.705], [1.775, 9.105, 3.419], [6.905, 2.909, 12.852], [7.479, 13.195, 0.623], [4.344, 7.74, 12.31], [2.786, 9.806, 13.252], [5.103, 8.698, 3.249], [5.337, 5.45, 7.494], [12.964, 0.629, 9.725]]}}, "run_times": ["melt and quench on a learned NEP in LAMMPS, and an anneal on PET-MAD-S 1.6, 6 runs (100 atoms): 982 to 1,131 s each on 4 vCPUs (AMD EPYC).", "r²SCAN+rVV10 relaxation in VASP, 6 runs (100 atoms): 854 to 3,377 s each on 16 vCPUs (AMD EPYC, Intel Xeon).", "r²SCAN response to a field in VASP, 4 runs (100 atoms): 1,122 to 2,277 s each on 16 vCPUs (AMD EPYC, Intel Xeon).", "r²SCAN+rVV10 force constants in VASP, 4 runs (100 atoms): 846 to 1,469 s each on 16 vCPUs (AMD EPYC, Intel Xeon).", "r²SCAN+rVV10 elastic constants in VASP, 5 runs (100 atoms): 1,137 to 2,058 s each on 16 vCPUs (AMD EPYC, Intel Xeon).", "HSE06 levels in VASP, 4 runs (100 atoms): 132 to 207 s each on 16 vCPUs (AMD EPYC, Intel Xeon).", "r²SCAN optical spectrum in VASP, 4 runs (100 atoms): 349 to 702 s each on 16 vCPUs (AMD EPYC, Intel Xeon).", "r²SCAN+rVV10 elastic constants in VASP, with no result: 1,748 s on 16 vCPUs (AMD EPYC)."]}